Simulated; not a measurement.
{"formula": "CuCl", "space_group": "Fm-3m", "property": "effective masses", "method": {"name": "r²SCAN without spin–orbit coupling or phonons, as the bare bands' conductivity masses, averaged over each edge's carriers at 300 K", "program": "The DFT code and BoltzTraP2 26.3.1"}, "notes": ["The distance to the next band is the least at one k-point, among the states within 0.1 eV of the edge.", "Spin–orbit coupling splits a degenerate valence top, and in our tests on nine cubic crystals made the holes' density-of-states mass 1.8 times lighter.", "The remaining notes are on the crystal's structure and ground state.", "Another structure of this formula, one from Alexandria in space group I4/m, lies 165 meV per atom below the crystal.", "r²SCAN binds monovalent Cu in halides too weakly against divalent Cu and the metal, by 0.3 to 0.5 eV for each Cu atom in our tests against measurement. So it makes the real CuCl, CuBr and CuI unstable, and halides with less Cu too stable.", "r²SCAN puts Cu's and Ag's filled d levels too high, so such a compound's gap is typically 1 to 2 eV too narrow, and can close."], "caution": "Some of these results are doubtful; see the notes after them.", "values": {"electron_mass_mₑ": 0.28, "electron_density_of_states_mass_mₑ": 0.28, "effective_density_of_conduction_states_at_300_K_per_cm3": 3.7e+18, "conduction_bottom_at": "Γ", "distance_to_the_next_conduction_band_eV": "over 5", "hole_mass_mₑ": 1.1, "hole_density_of_states_mass_mₑ": 8.8, "effective_density_of_valence_states_at_300_K_per_cm3": 6.5e+20, "valence_top_at": "L", "distance_to_the_next_valence_band_eV": 0.0}, "measured": ["Measured on CuCl (F-43m): electron mass 0.43 m_e (experimental value from a literature table).", "Measured on CuCl (F-43m): electron mass 0.43 m_e.", "Measured on CuCl (zinc blende, F-43m): electron mass 0.42 m_e.", "Measured on CuCl (F-43m): hole mass 1.8 m_e (from exciton reduced and total masses, exciton spectroscopy).", "Measured on CuCl (F-43m): hole mass 2 m_e.", "Measured on CuCl (F-43m): hole mass 1.8 m_e (single crystal)."], "structure": {"cell": {"a": 5.081}, "sites": [["Cu", "4a", 0, 0, 0], ["Cl", "4b", 0.5, 0.5, 0.5]], "relaxed_in": "r²SCAN", "starting_structure": "a calculated one from the Materials Project"}, "ground_state": {"method": "r²SCAN", "program": "dft", "energy_above_hull_meV_per_atom": 194, "magnetic_order": "none"}, "notes_on_the_results": {"notes": ["Electrons, whose edge lies at Γ: 0.28 mₑ in all directions. Their density-of-states mass, with all bands and valleys, is 0.28 mₑ. At the edge's own wavevector, the next band lies 8.74 eV higher. Among the states within 0.1 eV of the edge, that vertical distance falls to about 8.49 eV.", "Two bands meet at the valence top, to within 5 meV.", "The gap of these bands, 0.92 eV, is well under HSE06's with spin–orbit coupling, 2.30, so a light band's mass is probably too light.", "The remaining notes are on the crystal's structure and ground state.", "Another structure of this formula, one from the Materials Project in space group F-43m, lies 141 meV per atom below the crystal."], "on_the_method": {"known_error": "These bands' gap is far from HSE06's, which our tests don't cover, and a light band's mass can then be off by a factor of two or more."}}, "run_times": {"this_property": ["r²SCAN single point with band energies, 6 runs (2 atoms, 9×9×9 k-mesh): from 4 s to 6 s (both of those: bands at 320 k-points) on 4 vCPUs, summing to 30 s.", "BoltzTraP2, band interpolation and Boltzmann transport (2 atoms, 3 bands, 593 irreducible k-points): 87 s on 4 vCPUs (AMD EPYC).", "Together these used 7.8 vCPU-minutes."]}}